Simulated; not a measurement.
{"material": "amorphous SiO₂/largely crystalline HfO₂ with an oxide layer of 50% Tc and 50% Yb", "family": "dipole layers between amorphous silica and largely crystalline hafnia", "design": {"dopant": "Tc", "codopant": "Yb", "share": 50}, "added_cations_1e14_per_cm2": {"Tc": 3.63, "Yb": 3.63}, "method": "Learned potentials made this structure. NEP89 quenched the two films, and PET-MAD relaxed them, and then, with every mass set to 25 u, melted the middle of the stack at 5000 K, held it at 3200 K for 4.5 ps, cooled it to 1400 K in 9 ps and then to 100 K, and relaxed it. r²SCAN in VASP at 420 eV (PAW, Γ point, dipole correction) then relaxed it for up to 12 steps, towards 0.12 eV/Å. Atoms tagged 0 stayed where the potentials put them, and those tagged 2 moved as one body. A threshold shift is the vacuum step of a blank, which is the same stack with a layer of HfO₂, less this stack's. The learned potential is poor for open 4f shells, so it melted Lu in place of Yb, and only the DFT relaxation tells the two apart. There Yb is trivalent, with its 4f electrons held in the core, so their levels are left out of the gap. In trials with Tc alone, no chain of bonds joined the silica to the hafnia in 8 of 11 cells. The shift of such a cell is that of two separate faces with the oxide between them, and not of a bonded gate stack. Our DFT code has no PAW file of Eu, Gd or Yb with 4f in the core, so VASP calculated these cells. The undoped ones are our DFT code's.", "check_against_measurements": "This method missed its check: for six elements, differences between mean shifts were 0.32 V off, where 0.25 was allowed and predicting no change gives 0.44. That supports a large change's direction, and not its size. The other quantities are unchecked. No measured shift was compared for Tc. No measured shift was compared for Yb.", "limits": "There is no silicon channel, gate metal or fixed charge, and the layer was put at the interface by hand. The potentials have no explicit long-range electrostatics. PET-MAD's energies favour large dipoles more than r²SCAN's do, so it probably exaggerates differences between layers. The slab's free faces can set its gap. The melt's height is fixed by an assumed volume for each oxide, which the added thickness mostly repeats.", "note": "This is one small glass. Its step scatters from glass to glass by 0.6 to 1.2 V, depending on the layer, so only the mean of many is a prediction. A state's shares are of its weight inside VASP's PAW spheres, and another division would give other shares.", "zero_of_the_shifts": "The blank only adds HfO₂ to HfO₂, which should shift nothing, yet its vacuum step lies 0.26 ± 0.05 V from that of the stack with no layer, for an unknown cause. So the zero of these shifts is unsure by about that much, and those from the blank were mostly more negative than the measured ones.", "r2SCAN": {"vacuum_step_hafnia_less_silica_eV": 1.128, "slab_gap_eV": 0.812, "highest_filled_state_shares": {"O": 0.91, "Si": 0.0, "Hf": 0.08, "Tc": 0.0, "Yb": 0.0}, "lowest_empty_state_shares": {"O": 0.35, "Si": 0.0, "Hf": 0.02, "Tc": 0.62, "Yb": 0.02}, "threshold_shift_V": -2.817, "largest_force_left_eV_per_angstrom": 0.113, "dopants": {"Tc": {"effective_coordination_number": 3.88, "oxygen_bond_angstrom": 1.719, "share_of_its_oxygens_on_Si": 0.0, "share_of_its_oxygens_on_Hf": 0.25}, "Yb": {"effective_coordination_number": 5.29, "oxygen_bond_angstrom": 2.192, "share_of_its_oxygens_on_Si": 0.14, "share_of_its_oxygens_on_Hf": 0.67}}, "Si_O_Si_bridges": 46, "oxygens_on_one_Si": 3, "O_O_bonds": 0}, "structure_from_the_learned_potentials": {"cell_angstrom": [10.5, 10.5, 31.0], "elements": "O O O O O O O O O Si O O Si Si O Si Si Si O O O O O O O Si O O O O O Si O O O O O O O O O O Si Si Si O Si O O O Si O O O Si Si O O Si Si Si O Si O Si Si O O Si O Si Si O Hf O O O O O O O Hf Hf O O O Hf Hf O Hf O O O Hf Hf O Hf O O O Hf O O O O O O Hf O O O O Hf O O Hf O Hf Hf O O O O Hf O Hf O O O O O Hf O Hf Hf O Hf Hf O Hf O Hf O O O Tc O O O Tc O Yb O O O O O O Yb O O O Yb O Tc O Tc O Yb O O O", "tags": "1001000100101011101011011101100011011110001100100000001011101111101100002221211212211121211222111111121212112122211111221221121112222212212221221111111111111111111111111111", "positions_angstrom": [[2.097, 2.455, 10.387], [7.977, 2.748, 6.993], [0.426, 9.484, 7.576], [1.652, 10.345, 14.442], [2.584, 2.646, 5.866], [4.185, 0.449, 6.327], [9.515, 9.741, 5.389], [1.582, 5.74, 9.969], [2.039, 4.202, 7.892], [7.746, 1.691, 8.189], [10.423, 9.853, 12.538], [6.371, 1.012, 7.732], [2.801, 1.416, 9.47], [0.568, 9.525, 5.949], [6.915, 9.466, 16.405], [5.29, 5.009, 9.823], [1.471, 5.93, 11.574], [9.56, 9.828, 8.363], [6.391, 10.132, 10.339], [1.297, 8.131, 5.452], [8.644, 6.25, 10.127], [4.067, 0.602, 9.842], [8.597, 4.931, 5.752], [8.573, 8.176, 11.887], [7.488, 2.04, 9.754], [2.14, 2.857, 12.04], [0.085, 3.268, 6.364], [7.942, 5.653, 12.512], [5.689, 5.977, 11.078], [8.351, 9.051, 7.608], [9.152, 0.88, 8.193], [5.559, 10.349, 6.985], [3.639, 2.586, 12.572], [10.47, 6.305, 12.02], [2.138, 6.81, 7.628], [2.327, 9.947, 11.819], [9.733, 9.481, 9.928], [6.019, 1.716, 11.897], [1.785, 4.423, 12.179], [9.245, 4.48, 8.336], [2.243, 1.184, 8.018], [7.773, 6.522, 7.703], [8.922, 6.605, 11.671], [3.264, 8.589, 12.058], [9.147, 3.828, 6.827], [1.614, 5.299, 5.569], [5.089, 3.018, 11.991], [8.038, 7.598, 5.366], [1.598, 0.23, 5.616], [6.657, 4.666, 8.963], [1.607, 3.85, 6.374], [4.051, 5.562, 8.886], [10.165, 6.702, 6.732], [6.602, 9.758, 5.845], [7.059, 0.99, 10.931], [1.216, 6.734, 6.292], [1.16, 1.746, 12.645], [3.953, 8.743, 13.47], [4.966, 9.683, 9.777], [2.69, 1.112, 6.449], [6.303, 5.666, 12.611], [2.452, 7.143, 11.997], [9.256, 9.592, 11.497], [4.203, 8.613, 10.681], [1.284, 0.114, 12.937], [8.066, 5.465, 8.883], [4.781, 3.592, 10.474], [8.333, 0.408, 11.696], [8.619, 6.443, 6.33], [5.19, 9.317, 8.217], [2.451, 5.576, 8.64], [8.099, 9.102, 5.996], [5.514, 3.88, 23.816], [4.044, 7.38, 25.204], [2.748, 2.134, 25.579], [4.726, 1.958, 18.274], [5.19, 9.13, 25.629], [6.849, 5.612, 22.009], [10.337, 9.031, 17.89], [8.043, 3.882, 23.626], [4.382, 7.748, 16.331], [6.63, 5.63, 24.107], [1.38, 2.133, 24.104], [1.572, 2.146, 21.855], [7.419, 6.502, 19.76], [8.911, 7.82, 15.79], [1.381, 9.132, 24.102], [0.422, 5.719, 20.347], [10.442, 2.13, 25.63], [2.838, 0.595, 21.596], [1.66, 9.332, 21.908], [2.749, 9.135, 25.576], [2.747, 5.636, 25.578], [4.044, 0.38, 25.206], [8.277, 3.881, 21.447], [2.7, 5.577, 17.319], [2.963, 4.048, 21.528], [0.588, 3.345, 16.161], [7.912, 8.934, 18.808], [6.835, 5.902, 17.058], [5.484, 5.604, 20.398], [2.794, 7.382, 23.619], [9.554, 4.22, 19.639], [5.189, 5.63, 25.629], [4.353, 3.97, 19.81], [7.998, 5.633, 25.583], [6.826, 2.148, 21.879], [5.457, 2.162, 20.217], [0.264, 3.883, 23.817], [7.315, 9.106, 21.864], [0.265, 7.382, 23.816], [10.442, 9.132, 25.629], [9.295, 7.382, 25.209], [4.115, 2.294, 21.734], [9.341, 2.212, 21.393], [3.227, 7.278, 17.998], [4.864, 3.42, 16.206], [0.726, 9.038, 20.173], [4.043, 3.879, 25.207], [8.044, 0.382, 23.625], [9.901, 7.611, 20.64], [8.0, 2.134, 25.584], [8.045, 7.381, 23.625], [7.981, 5.118, 18.37], [9.389, 5.521, 21.787], [6.631, 2.132, 24.109], [4.274, 0.37, 20.201], [9.723, 10.355, 20.437], [9.803, 6.236, 17.888], [2.794, 0.382, 23.62], [5.516, 0.382, 23.817], [9.296, 0.38, 25.208], [0.265, 0.382, 23.813], [1.379, 5.633, 24.103], [3.251, 0.484, 18.368], [5.19, 2.131, 25.634], [6.632, 9.131, 24.106], [8.142, 0.469, 21.42], [5.518, 7.381, 23.816], [9.294, 3.881, 25.211], [7.999, 9.134, 25.582], [8.158, 7.23, 21.518], [2.791, 3.882, 23.623], [10.441, 5.632, 25.632], [4.209, 5.521, 21.839], [10.196, 7.651, 16.888], [9.811, 1.574, 17.941], [1.594, 7.284, 19.407], [9.243, 1.568, 15.173], [6.853, 10.002, 18.081], [5.8, 4.133, 12.887], [0.404, 2.176, 19.847], [4.198, 0.568, 16.174], [1.761, 0.321, 19.826], [1.486, 5.459, 21.967], [5.273, 9.51, 18.426], [2.614, 9.277, 17.576], [8.42, 3.739, 16.808], [3.144, 9.232, 15.36], [6.127, 1.688, 14.625], [1.169, 7.536, 16.022], [2.039, 1.981, 18.007], [3.164, 3.732, 18.008], [4.627, 6.934, 19.283], [9.653, 2.523, 16.49], [6.915, 1.376, 17.14], [5.481, 1.823, 16.161], [5.929, 6.624, 13.794], [6.285, 7.328, 15.691], [7.02, 0.757, 19.636], [6.89, 3.916, 19.79], [1.708, 4.07, 19.806]]}, "structure_after_r2SCAN": {"cell_angstrom": [10.5, 10.5, 31.0], "elements": "O O O O O O O O O Si O O Si Si O Si Si Si O O O O O O O Si O O O O O Si O O O O O O O O O O Si Si Si O Si O O O Si O O O Si Si O O Si Si Si O Si O Si Si O O Si O Si Si O Hf O O O O O O O Hf Hf O O O Hf Hf O Hf O O O Hf Hf O Hf O O O Hf O O O O O O Hf O O O O Hf O O Hf O Hf Hf O O O O Hf O Hf O O O O O Hf O Hf Hf O Hf Hf O Hf O Hf O O O Tc O O O Tc O Yb O O O O O O Yb O O O Yb O Tc O Tc O Yb O O O", "tags": "1001000100101011101011011101100011011110001100100000001011101111101100002221211212211121211222111111121212112122211111221221121112222212212221221111111111111111111111111111", "positions_angstrom": [[2.117, 2.473, 10.384], [7.977, 2.748, 6.993], [0.426, 9.484, 7.576], [1.655, 10.38, 14.426], [2.584, 2.646, 5.866], [4.185, 0.449, 6.327], [9.515, 9.741, 5.389], [1.573, 5.736, 9.96], [2.039, 4.202, 7.892], [7.746, 1.691, 8.189], [10.439, 9.842, 12.518], [6.371, 1.012, 7.732], [2.787, 1.402, 9.484], [0.568, 9.525, 5.949], [6.994, 9.49, 16.431], [5.288, 5.009, 9.829], [1.464, 5.943, 11.566], [9.56, 9.828, 8.363], [6.403, 10.149, 10.321], [1.297, 8.131, 5.452], [8.643, 6.246, 10.124], [4.083, 0.615, 9.803], [8.597, 4.931, 5.752], [8.564, 8.176, 11.873], [7.499, 2.05, 9.749], [2.134, 2.873, 12.042], [0.085, 3.268, 6.364], [7.93, 5.651, 12.508], [5.69, 5.987, 11.071], [8.351, 9.051, 7.608], [9.152, 0.88, 8.193], [5.559, 10.349, 6.985], [3.632, 2.58, 12.564], [10.458, 6.301, 12.004], [2.138, 6.81, 7.628], [2.322, 9.989, 11.786], [9.73, 9.47, 9.921], [6.027, 1.733, 11.879], [1.802, 4.445, 12.17], [9.245, 4.48, 8.336], [2.243, 1.184, 8.018], [7.773, 6.522, 7.703], [8.91, 6.604, 11.672], [3.243, 8.617, 12.05], [9.147, 3.828, 6.827], [1.614, 5.299, 5.569], [5.086, 3.022, 12.004], [8.038, 7.598, 5.366], [1.598, 0.23, 5.616], [6.657, 4.666, 8.963], [1.607, 3.85, 6.374], [4.051, 5.562, 8.886], [10.165, 6.702, 6.732], [6.602, 9.758, 5.845], [7.071, 1.001, 10.931], [1.216, 6.734, 6.292], [1.134, 1.765, 12.617], [3.903, 8.75, 13.471], [4.972, 9.696, 9.781], [2.69, 1.112, 6.449], [6.29, 5.685, 12.617], [2.422, 7.179, 11.951], [9.258, 9.589, 11.497], [4.204, 8.636, 10.684], [1.281, 0.138, 12.928], [8.066, 5.465, 8.883], [4.784, 3.596, 10.48], [8.348, 0.413, 11.68], [8.619, 6.443, 6.33], [5.19, 9.317, 8.217], [2.451, 5.576, 8.64], [8.099, 9.102, 5.996], [5.595, 3.865, 23.742], [4.125, 7.366, 25.13], [2.83, 2.119, 25.504], [4.738, 1.954, 18.225], [5.272, 9.115, 25.555], [6.928, 5.596, 21.937], [10.299, 8.984, 17.8], [8.125, 3.867, 23.552], [4.417, 7.768, 16.325], [6.712, 5.615, 24.033], [1.461, 2.119, 24.03], [1.634, 2.134, 21.789], [7.518, 6.456, 19.702], [8.9, 7.816, 15.658], [1.462, 9.117, 24.027], [0.5, 5.726, 20.327], [10.523, 2.115, 25.556], [2.884, 0.584, 21.538], [1.712, 9.321, 21.834], [2.831, 9.12, 25.502], [2.829, 5.622, 25.503], [4.125, 0.366, 25.132], [8.343, 3.886, 21.388], [2.746, 5.607, 17.297], [3.041, 4.044, 21.484], [0.599, 3.167, 15.928], [7.857, 8.811, 18.835], [6.92, 5.918, 17.014], [5.556, 5.577, 20.349], [2.875, 7.367, 23.545], [9.623, 4.264, 19.563], [5.27, 5.615, 25.555], [4.431, 3.958, 19.767], [8.08, 5.618, 25.509], [6.879, 2.111, 21.79], [5.493, 2.154, 20.168], [0.345, 3.868, 23.743], [7.395, 9.097, 21.787], [0.346, 7.368, 23.742], [10.524, 9.117, 25.555], [9.376, 7.367, 25.135], [4.168, 2.281, 21.667], [9.379, 2.214, 21.282], [3.29, 7.281, 18.008], [4.834, 3.407, 16.154], [0.778, 9.04, 20.118], [4.124, 3.865, 25.133], [8.125, 0.367, 23.55], [9.975, 7.601, 20.593], [8.082, 2.119, 25.51], [8.127, 7.366, 23.551], [8.053, 5.088, 18.322], [9.459, 5.512, 21.732], [6.713, 2.118, 24.035], [4.324, 0.373, 20.139], [9.759, 10.32, 20.377], [9.866, 6.224, 17.693], [2.875, 0.368, 23.546], [5.597, 0.368, 23.743], [9.378, 0.366, 25.134], [0.346, 0.367, 23.739], [1.46, 5.619, 24.029], [3.264, 0.495, 18.323], [5.272, 2.116, 25.56], [6.713, 9.117, 24.032], [8.217, 0.46, 21.383], [5.599, 7.366, 23.742], [9.375, 3.866, 25.136], [8.081, 9.12, 25.508], [8.234, 7.218, 21.462], [2.873, 3.868, 23.548], [10.522, 5.618, 25.557], [4.292, 5.499, 21.784], [10.199, 7.658, 16.744], [9.85, 1.572, 17.877], [1.652, 7.28, 19.376], [9.128, 1.441, 15.149], [6.883, 9.95, 18.124], [5.78, 4.154, 12.889], [0.482, 2.193, 19.787], [4.126, 0.538, 16.19], [1.801, 0.323, 19.78], [1.573, 5.452, 21.911], [5.298, 9.477, 18.427], [2.606, 9.254, 17.588], [8.508, 3.733, 16.728], [3.09, 9.196, 15.389], [5.925, 1.61, 14.548], [1.177, 7.601, 15.876], [2.067, 2.002, 17.976], [3.196, 3.754, 18.0], [4.71, 6.927, 19.255], [9.652, 2.444, 16.391], [6.882, 1.43, 17.032], [5.424, 1.798, 16.129], [5.914, 6.672, 13.77], [6.334, 7.372, 15.692], [7.08, 0.741, 19.537], [6.956, 3.892, 19.716], [1.778, 4.075, 19.762]]}, "run_times": ["melt and quench of 2 cells with the learned potential PET-MAD, 64 runs (172 atoms): 3,918 to 6,129 s each on 4 vCPUs (AMD EPYC).", "r²SCAN relaxation in VASP, 125 runs (172 atoms): 1,512 to 23,569 s each on 16 vCPUs (AMD EPYC, Intel Xeon).", "HSE06 single point in VASP, 4 runs (172 atoms): 1,584 to 2,868 s each on 16 vCPUs (AMD EPYC).", "r²SCAN relaxation in VASP, with no result as it passed its time limit, 2 runs: 24,004 s each on 16 vCPUs (AMD EPYC)."]}